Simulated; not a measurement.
{"formula": "Rb3TlNp3S8", "space_group": "R-3m", "property": "band gap", "method": {"name": "HSE06, without phonons or spin–orbit coupling", "program": "dft", "known_error": "We have no test on such magnets, and in our tests on four magnetic dioxides of actinides HSE06 missed the measured gap by 0.3 eV on average."}, "notes": ["The least direct gap is taken within one spin.", "Spin–orbit coupling, which is left out, may narrow or close this gap.", "In our tests on 202 insulators with thallium, it took 0.15 eV off the gap in the median, and up to 1.0.", "HSE06's band edges were sought on its k-mesh, at points where the ground state's bands lie at or near their edges, and where its own levels pointed to a narrower gap. So a place that symmetry doesn't fix is usually taken from those bands, and is only rough.", "HSE06 with spin–orbit coupling isn't set up here for magnets.", "Coordinates of k are in the reciprocal axes of the conventional cell.", "The remaining notes are on the crystal's structure and ground state.", "A partly filled 5f shell has several states in r²SCAN, and a calculation can end in one that is up to 0.1 eV per atom above the lowest, with another gap and another ranking of the magnetic orders.", "The ground state's moments on neptunium are the spins alone, without the orbital moments that spin–orbit coupling brings. The real moments on neptunium, and their order, may be quite different, or they may vanish.", "r²SCAN puts the filled 5f levels of neptunium too high and the empty ones too low, so the real gap may be much wider than r²SCAN's.", "r²SCAN+rVV10 can choose the wrong magnetic order, or give one to a crystal that really has none."], "caution": "Some of these results are doubtful; see the notes after them.", "structure": {"cell": {"a": 8.292, "c": 22.342}, "sites": [["Rb", "9d", 0.5, 0, 0.5], ["Tl", "3a", 0, 0, 0], ["Np", "9e", 0.5, 0, 0], ["S", "6c", 0, 0, 0.2673], ["S", "18h", 0.1494, 0.8506, 0.6025]], "relaxed_in": "r²SCAN+rVV10", "starting_structure": "a calculated one from the Alexandria database"}, "values": {"band_gap_eV": 0.82, "gap_type": "between opposite spins", "valence_top_at": "near k = (0.33, 0.38, 0.13)", "conduction_bottom_at": "zone-boundary point k = (0.5, 0, 0.5)", "least_direct_gap_eV": 0.88, "least_direct_gap_at": "zone-boundary point k = (0, 0.5, 1)", "band_gap_with_spin_orbit_eV": null}, "ground_state": {"method": "r²SCAN+rVV10", "program": "dft", "energy_above_hull_meV_per_atom": 68, "band_gap_eV": 0.3, "magnetic_order": "ferromagnetic", "kind_of_order_is_decided_in_this_method": false}, "notes_on_the_results": {"notes": ["The valence top is in the minority spin, and the conduction bottom in the other.", "HSE06's state is the lower of two that were found with the d or f orbitals filled differently, by 10 meV per atom.", "The remaining notes are on the crystal's structure and ground state.", "The magnetic order is undecided, since the runs disagree on how the lowest states rank.", "The magnetic order is in doubt, since the runs that ranked the orders may have filled the orbitals differently."]}, "run_times": {"this_property": ["HSE06 single point with band energies, 2 runs (15 atoms, 16 k-points, bands at 6 k-points, spin-polarised): 13 to 21 min each on 16 vCPUs (Intel Xeon).", "PBEsol+U single point, 2 runs (15 atoms, 9 k-points, spin-polarised): 39 to 85 s each on 4 vCPUs (Intel Xeon).", "PBEsol+U search for the lowest filling of the orbitals (15 atoms, 9 k-points, spin-polarised, light settings): 8.5 min on 4 vCPUs (Intel Xeon).", "Together these used 9.7 vCPU-hours."]}}